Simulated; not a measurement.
{"fragment": "Ru(CO)5", "formula": "RuC5O5", "covered_by": "CO*, 10 in the cell, or 6.2 a nm²", "face": "RuAl(100)", "about": "Part of a network of reactions for the thermal atomic layer deposition of RuAl on itself. The slab was cut from the crystal at rev-vdW-DF2's lattice (a = 2.993 Å), and is 8.8 Å thick, with its lowest 57% of atoms held and Al outermost. In rev-vdW-DF2 it had the lowest surface energy of 8 endings of 5 low-index faces that aren't polar, each in its smallest cell, at chemical potentials midway between those of the film's equilibria with its two neighbouring solids. In rev-vdW-DF2's tests of this slab with Cl, CO and an adatom, a finer k-mesh than the energies' moved an energy of adsorption by up to 0.02 eV (0.9%), a wider cell (where the site was the same) by 0.02 eV (0.9%), and more held layers by 0.02 eV (1.2%), where the percentages are of those energies' mean size.", "method": "Plane-wave PAW DFT in our DFT code. rev-vdW-DF2 made the structures and vibrations, from starts that learned potentials proposed, and r²SCAN+rVV10, optB88-vdW and RPBE are single points on those structures. optB88-vdW is close kin to rev-vdW-DF2, so their agreement shows little. RPBE has no dispersion, so it binds large fragments too weakly, to the slab and to each other. A star marks what is adsorbed. Energies are electronic, with no zero-point energy unless they say so. PET-MAD ran with D3 dispersion. The slab is Al72Ru54, with its lowest 72 atoms held, in a cell of 1.61 nm² by 30 Å, with a dipole correction. Its k-mesh is 2×2 shifted for structures and 3×3 for energies, which are extrapolated from a Gaussian smearing of 0.2 eV. Each energy had a search for lower electronic states. rev-vdW-DF2's also tested for a magnet, and the other methods have spin only where it found one. In a bond or a structure the slab's atoms are marked (s) and the layer's (l), and z is from the slab's highest atom under the layer alone. Atoms count as bonded within 1.22 times the sum of their covalent radii plus 0.1 Å, and hollows of different stacking aren't told apart. Wavenumbers are with the slab held still, so by the reduced mass the stretch of a bond to one of its atoms is too low, by up to about half where that atom is much the lighter. The layer is held still too, so the stretch of a heavy atom's bond to one of its light atoms can be several times too low. The layer's copies are spectators, and whatever the equation names is added to them. Every structure has that same count, which stay whole on the slab but are arranged anew, and its energy is taken against the layer alone, as its own search arranged it, which needn't be the lowest way. What is added can squeeze the spectators into the rest of a small cell, which can cost more than on a wide face at this coverage. Only a metal atom that is added, bare or in a complex, may bond to spectators, and not if one of its ligands is their like. Any other bond to one counts as another species, and so as another step. Whether such a layer would form, or last at a process's temperature, isn't tested here.", "the_layer_alone_in_rev-vdW-DF2": {"copies_by_their_bonds": {"C to 1 Al": 10}}, "known_errors": ["Against 9 binding energies of H, O and small molecules on Ru, Rh and Ir, derived from measurements, the mean absolute error was 0.33 eV (29% of the mean size) in rev-vdW-DF2, 0.49 (43%) in r²SCAN+rVV10, 0.33 (29%) in optB88-vdW and 0.29 (25%) in RPBE. In rev-vdW-DF2, all of them were too strong. RPBE's error is mostly that of NH₃ and two alkanes, which it binds too weakly or not at all. In rev-vdW-DF2, 7 differences between them of over 0.2 eV (0.61 on average) were 25% off, and 100% had the right sign. So rev-vdW-DF2 missed our pass mark (0.2 eV and 25%, with differences under 50% off and 85% right in sign). Trends between faces are barely tested. No measured case had a halogen, a precursor or a large ligand, or was on Mo or a compound.", "In all 26 whole reactions that were checked against tabulated enthalpies (of metal halides, carbonyls and RuO₄), all four methods put the way from the gaseous precursor to the film too far uphill, by a mean 1.6 to 1.9 eV a molecule (47% to 57% of the mean size). Their spread doesn't show this error, and how it's shared among the steps is unknown.", "That check is of clean faces. Among spectators only two values were checked, water's binding among O on Ru and CO's barrier to burning among O on Rh (with 0.44 of a layer, against the measured 0.5), and the mean absolute error was 0.18 eV (20% of the mean size) in rev-vdW-DF2, 0.33 (37%) in r²SCAN+rVV10, 0.18 (21%) in optB88-vdW and 0.27 (30%) in RPBE. These are too few for a pass.", "A lower arrangement may exist. A fragment that is no step's reactant has seldom had such a start.", "Of 161 random states and tops on covered faces, a search twice as long from another seed found one lower by over 0.1 eV for 29 (18%), by 1.12 eV at most, and only a higher one for 25. It found one for 1 of the 2 that had none.", "In 14 random cases with no spin in the narrower cells, VASP's r²SCAN+rVV10 gave the saddles' heights over their two ends within 0.008 eV of this program's on average (1.0% of their mean size), and 0.04 eV at worst."], "search": "The learned potential PET-MAD relaxed 56 starts, and then 32 changes to the lowest. The starts brought the free molecule down onto the layer or into a hole in it, or took its poses from the clean face, so a lower form may lie behind a barrier. Some were set aside, as it broke up (3 starts); it bonded to a spectator (1 start). Another learned potential relaxed the lowest again. DFT relaxed 5 of the proposed structures.", "reaction": "Ru(CO)5(g) → Ru(CO)5*", "its_energy_eV": {"covered": {"rev-vdW-DF2": -2.2, "r²SCAN+rVV10": -2.41, "optB88-vdW": -2.25, "RPBE": 0.15, "range": "2.56 eV, 146% of their mean size (0.21 eV without RPBE)", "signs": "differ, but only by RPBE's"}, "clean": {"rev-vdW-DF2": -2.18, "r²SCAN+rVV10": -2.3, "optB88-vdW": -2.15, "RPBE": -0.41}}, "rise_from_the_clean_face_eV": {"rev-vdW-DF2": -0.02, "r²SCAN+rVV10": -0.11, "optB88-vdW": -0.1, "RPBE": 0.55, "range": "0.66 eV, 338% of their mean size (0.09 eV without RPBE)", "signs": "differ, but only by RPBE's"}, "entrance": "PET-MAD pressed the molecule through the layer onto the slab and lifted it off in several ways, and DFT relaxed only the highest point of the lowest one or two, with the height of its centre held and springs that keep its bonds from stretching far, which can raise it. A point whose layer then moved by over 0.8 Å is passed over, so the easiest way in may be lower. It lay 4.4 Å from the slab, and at -0.22 eV against the free molecule in rev-vdW-DF2. So no clear barrier over the gas was seen, but the potential may hide one further in. The layer moved by up to 0.3 Å in that relaxation, so a point further in may lie higher.", "in_rev-vdW-DF2": {"bonded": "Ru to 2 Al; C to 4 Al and 1 Ru (×2); O to 2 Al (×2)", "bonded_on_the_clean_face": "Ru to 2 Al; C to 4 Al and 1 Ru (×2); O to 2 Al (×2)", "bonds_to_the_slab_Å": {"Ru1–Al(s)": [2.7, 2.77], "C6–Ru(s)": [2.06], "C6–Al(s)": [2.22, 2.23, 2.38, 2.39], "O7–Al(s)": [1.97, 1.99], "C8–Ru(s)": [2.06], "C8–Al(s)": [2.22, 2.23, 2.37, 2.39], "O9–Al(s)": [1.98, 1.98]}, "own_bonds_Å": {"Ru1–C2": 1.96, "C2–O3": 1.15, "Ru1–C4": 1.91, "C4–O5": 1.16, "Ru1–C6": 2.09, "C6–O7": 1.43, "Ru1–C8": 2.09, "C8–O9": 1.43, "Ru1–C10": 1.97, "C10–O11": 1.15}, "bader_charge_e": -3.93, "bader_charges_e": {"Ru1": 0.57, "C2": 0.97, "O3": -1.1, "C4": 0.88, "O5": -1.11, "C6": -0.67, "O7": -1.33, "C8": -0.66, "O9": -1.33, "C10": 0.97, "O11": -1.1}, "work_function_eV": {"the_layer_alone": 4.44, "with_it": 4.81}, "wavenumbers_cm-1": "26 39 69 77 79 91 104 124 156 230 238 314 334 368 376 392 396 419 420 447 453 478 490 493 520 545 622 646 863 884 1949 2000 2036", "to_the_nearest_spectators_Å": ["O5–O(l) 3.26", "O3–O(l) 3.31", "O5–O(l) 3.32"], "structure_Å": "Ru1 0.00 0.00 2.32; C2 -1.49 0.45 3.51; O3 -2.40 0.69 4.17; C4 1.19 1.29 3.07; O5 1.91 2.08 3.50; C6 0.92 -1.04 0.75; O7 1.85 -2.01 1.25; C8 -1.04 0.92 0.75; O9 -2.01 1.85 1.25; C10 0.53 -1.46 3.53; O11 0.80 -2.34 4.20; Al(s) -1.21 -1.21 0.14; Al(s) 1.08 1.07 0.08; Ru(s) 0.95 -1.08 -1.31; Al(s) 3.15 -1.27 -0.06; Al(s) 1.13 -3.28 -0.06; Ru(s) -1.08 0.94 -1.31; Al(s) -1.26 3.14 -0.05; Al(s) -3.28 1.11 -0.07; O(l) 4.95 0.95 3.15; O(l) -5.12 -0.90 3.15; O(l) 0.66 5.13 3.15"}, "run_times": ["a search for a fragment's layers with the learned potential PET-MAD (178 atoms): 6,354 s on 16 vCPUs (Intel Xeon).", "anneals by molecular dynamics, and relaxations with a learned potential, and not DFT (146 atoms): 112 s on one shared H100.", "relaxations with a learned potential, and not DFT, 2 runs (146 to 157 atoms): 2 to 3 s each on one shared H100.", "rev-vdW-DF2 relaxation of a slab in our DFT code, 9 runs (146 to 157 atoms): 396 to 1,219 s each on 16 vCPUs (AMD EPYC, Intel Xeon).", "rev-vdW-DF2 single point on a slab in our DFT code, with a search for lower electronic states, 6 runs (146 to 157 atoms): 104 to 893 s each on 16 vCPUs (AMD EPYC, Intel Xeon).", "a search for a fragment's poses with the learned potential PET-MAD (137 atoms): 2,208 s on 16 vCPUs (AMD EPYC).", "a search for a fragment's poses among spectators with the learned potential PET-MAD (157 atoms): 1,362 s on 16 vCPUs (AMD EPYC).", "r²SCAN+rVV10 single point on a slab in our DFT code, with a search for lower electronic states, 4 runs (146 to 157 atoms): 228 to 762 s each on 16 vCPUs (AMD EPYC, Intel Xeon).", "optB88-vdW single point on a slab in our DFT code, with a search for lower electronic states, 4 runs (146 to 157 atoms): 126 to 229 s each on 16 vCPUs (AMD EPYC, Intel Xeon).", "RPBE single point on a slab in our DFT code, with a search for lower electronic states, 4 runs (146 to 157 atoms): 108 to 344 s each on 16 vCPUs (Intel Xeon).", "rev-vdW-DF2 force constants of an adsorbate by finite differences in our DFT code, 2 runs (157 atoms): 1,725 to 2,408 s each on 16 vCPUs (Intel Xeon).", "rev-vdW-DF2 relaxation with a molecule's height held in our DFT code, with the learned potential PET-MAD choosing the steps, 2 runs (157 atoms): 1,101 to 1,103 s each on 16 vCPUs (Intel Xeon).", "a run of our DFT code that needed more memory (157 atoms): 521 s on 16 vCPUs (Intel Xeon).", "rev-vdW-DF2 single point on a slab in our DFT code, with a search for lower electronic states (157 atoms): 200 s on 32 vCPUs (AMD EPYC)."]}